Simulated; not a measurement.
{"formula": "BiCuHfS4", "space_group": "Imma", "property": "Bader charges", "method": {"name": "r²SCAN, with Bader's analysis of the density", "program": "our DFT code", "known_error": "In our tests on over 100 crystals, our DFT code's and VASP's mean charges of an element differed by 0.01 e in the median, and by about 0.3 e at most, in perchlorates, where our DFT code's match a calculation with all the electrons."}, "notes": ["Sites are numbered by element in the order of the structure's list, and are given only where an element's atoms differ by 0.05 e or more.", "A Bader charge is not an oxidation state: in a salt it's usually smaller, and in an alloy it also counts how the atoms share the space.", "Our own script averages the atoms' charges, and gives any maximum of the density on a bond between two like atoms of a non-metal or metalloid to those atoms.", "The values leave out spin–orbit coupling.", "The remaining notes are on the crystal's structure and ground state.", "r²SCAN puts Cu's and Ag's filled d levels too high, so such a compound's gap is typically 0.6 to 1.1 eV too narrow, and can close."], "structure": {"cell": {"a": 7.492, "b": 7.591, "c": 10.902}, "sites": [["Bi", "4a", 0, 0, 0], ["Cu", "4e", 0, 0.25, 0.6212], ["Hf", "4c", 0.25, 0.25, 0.25], ["S", "8h", 0, 0.0139, 0.2553], ["S", "8i", 0.2324, 0.25, 0.4825]], "relaxed_in": "r²SCAN", "starting_structure": "a calculated one from the Alexandria database"}, "values": {"mean_charges_e": {"Bi": 1.37, "Cu": 0.61, "Hf": 2.22, "S": -1.05}, "charges_of_unlike_sites_e": {"S1": -1.1, "S2": -1.0}, "mean_basin_volumes_Å3": {"Bi": 20.6, "Cu": 15.4, "Hf": 12.6, "S": 26.6}}, "ground_state": {"method": "r²SCAN", "program": "our DFT code", "energy_above_hull_meV_per_atom": 23, "magnetic_order": "none"}, "run_times": {"this_property": ["Our DFT code, r²SCAN single point with Bader charges (14 atoms, 5×5×5 k-mesh): 34 s on 4 vCPUs (AMD EPYC)."]}}